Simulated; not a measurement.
{"formula": "Li3NiFe3O8", "space_group": "R-3m", "property": "electric field gradients and quadrupole couplings", "method": {"name": "r²SCAN+U (U = 2.4 eV on Ni and 2.5 eV on Fe)", "program": "our DFT code", "known_error": "In our tests on 74 crystals, none a known magnet or with a U, 83 quadrupole couplings lay typically 10% from the measured ones, but small ones can be far off, and in four salts with nearly degenerate d orbitals Fe's Mössbauer splittings were mostly 1.6 to 3 times too large."}, "notes": ["The gradients are for atoms at rest. Vzz is the tensor's principal value of largest size. A coupling is the size of eQVzz/h, for the isotope's tabulated quadrupole moment Q (Stone, IAEA, INDC(NDS)-0833, 2021). A site's number counts its element's sites in the structure's order.", "The gradient at Ni is less sure than the known error says. In our repeats of gradients over 0.3 × 10²¹ V/m² that passed our other checks, our DFT code's and VASP's sizes differed by over a quarter at 17 of 48 sites of Ni and 12 of 44 of Ir, against 4% of all others.", "The gradients are those of the magnetic state, whose order, uneven filling of the orbitals or slight distortion can give a site a gradient or an asymmetry that the structure's symmetry forbids. Where it makes a site's atoms differ, the largest is given. An NQR line leaves out the hyperfine field of that order, which would split it.", "The remaining notes are on the crystal's structure and ground state.", "In our tests on oxides, the gap in r²SCAN with a U missed measured ones by 0.5 eV on average, and was about as often too wide as too narrow.", "r²SCAN+U can choose the wrong magnetic order, or give one to a crystal that really has none."], "caution": "Some of these results are doubtful; see the notes after them.", "structure": {"cell": {"a": 5.851, "c": 14.414}, "sites": [["Li", "9d", 0.5, 0, 0.5], ["Ni", "3a", 0, 0, 0], ["Fe", "9e", 0.5, 0, 0], ["O", "6c", 0, 0, 0.2569], ["O", "18h", 0.1548, 0.8452, 0.0724]], "relaxed_in": "r²SCAN+U (U = 2.4 eV on Ni and 2.5 eV on Fe)", "starting_structure": "a calculated one from the Materials Project"}, "values": {"sites": {"Li": {"Vzz_1e21_V_per_m2": 0.047, "asymmetry": 0.81, "Vzz_axis": "at 68° to its shortest bond (to O)", "isotope": "7Li", "quadrupole_coupling_size_MHz": 0.046, "highest_NQR_line_MHz": 0.025}, "Ni": {"Vzz_1e21_V_per_m2": -1.5, "asymmetry": 0.0, "isotope": "61Ni", "quadrupole_coupling_size_MHz": 5.86, "highest_NQR_line_MHz": 2.93}, "Fe": {"Vzz_1e21_V_per_m2": 4.17, "asymmetry": 0.02}, "O1": {"Vzz_1e21_V_per_m2": -0.31, "asymmetry": 0.0, "isotope": "17O", "quadrupole_coupling_size_MHz": 0.192, "highest_NQR_line_MHz": 0.058}, "O2": {"Vzz_1e21_V_per_m2": 8.85, "asymmetry": 0.1, "isotope": "17O", "quadrupole_coupling_size_MHz": 5.48, "highest_NQR_line_MHz": 1.64}}}, "ground_state": {"method": "r²SCAN+U", "program": "our DFT code", "energy_above_hull_meV_per_atom": 44, "magnetic_order": "antiferromagnetic"}, "notes_on_the_results": {"notes": ["Where the asymmetry is near 1, Vzz's sign and axis say little."]}, "run_times": {"this_property": ["Our DFT code, r²SCAN+U single point with electric field gradients (30 atoms, 200 k-points, spin-polarised): 53 s on 16 vCPUs (Intel Xeon)."]}}